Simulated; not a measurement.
{"material": "amorphous Al₆₀Si₄₀ oxide", "nominal_atomic_percent": {"Al": 22.22, "O": 62.96, "Si": 14.81}, "how_its_cells_were_made": "The learned potential PET-MAD-S 1.6 cooled 6 melts of about 99 atoms (starting temperature 3500 to 4400 K) at 78 to 97 K/ps, with its pressure corrected to DFT's, to 45% of their starting temperature, and then to 300 K in a few ps. VASP, in r²SCAN+rVV10 without spin, then relaxed each glass's atoms and volume at 0 K. Springs kept the hot anions from pairing. So fast a quench leaves more disorder than a real glass has, and the composition may really crystallise or unmix.", "cell": "Number 5 of 6. One cell's values scatter about the glass's.", "atoms_in_the_cell": {"Al": 22, "O": 63, "Si": 15}, "structure": {"method": "A learned potential's quench, last relaxed in r²SCAN+rVV10 by our DFT code.", "cubic_cell_side_angstrom": 10.584, "positions_angstrom": {"Al": [[2.85, 8.94, 9.04], [7.99, 6.02, 2.89], [10.07, 9.92, 4.24], [7.95, 2.64, 7.45], [2.32, 0.73, 5.08], [0.71, 2.07, 3.19], [9.2, 1.39, 10.0], [4.92, 3.69, 1.08], [3.35, 9.3, 2.7], [7.57, 7.55, 10.57], [9.76, 4.36, 3.64], [3.07, 1.7, 2.05], [8.94, 10.26, 7.47], [5.44, 0.65, 1.43], [6.51, 2.6, 9.73], [6.58, 8.4, 2.73], [2.16, 7.4, 0.5], [1.25, 0.54, 8.26], [5.43, 0.92, 6.9], [7.1, 0.57, 3.91], [8.12, 2.96, 1.8], [9.45, 1.88, 5.2]], "O": [[1.8, 0.87, 6.72], [3.56, 6.38, 6.32], [4.72, 5.33, 1.61], [2.39, 3.24, 8.85], [0.2, 4.29, 8.0], [6.18, 0.1, 5.45], [2.47, 1.96, 3.7], [3.81, 0.04, 1.64], [0.25, 1.8, 9.19], [5.58, 10.22, 8.12], [6.57, 8.97, 10.33], [7.82, 4.67, 4.24], [2.87, 9.86, 4.23], [9.63, 6.26, 3.8], [4.13, 1.73, 5.97], [5.39, 3.78, 4.89], [0.56, 3.99, 0.05], [6.3, 2.11, 7.88], [2.83, 3.35, 1.22], [4.43, 3.95, 7.34], [8.27, 4.35, 7.27], [7.84, 9.11, 6.84], [9.25, 1.33, 6.96], [3.76, 5.49, 9.4], [3.57, 6.15, 3.75], [6.3, 6.52, 3.36], [1.91, 8.85, 1.58], [7.01, 2.29, 3.27], [6.11, 0.9, 10.38], [0.45, 0.85, 4.58], [9.12, 7.8, 9.73], [8.24, 2.65, 9.25], [3.73, 7.82, 10.22], [1.27, 7.96, 9.63], [7.81, 7.5, 1.74], [4.68, 8.06, 2.42], [7.36, 8.71, 4.26], [6.44, 10.26, 2.5], [1.86, 5.92, 1.24], [4.8, 2.18, 1.98], [10.22, 9.57, 2.58], [9.57, 2.54, 3.46], [9.89, 6.27, 6.46], [2.83, 4.13, 5.32], [1.25, 0.98, 1.75], [8.19, 0.04, 9.08], [0.81, 3.94, 2.73], [5.25, 7.23, 8.12], [10.47, 9.95, 0.07], [8.77, 4.62, 2.04], [1.32, 6.34, 4.89], [2.37, 10.51, 9.41], [10.35, 8.53, 5.19], [8.67, 0.33, 4.56], [7.64, 2.47, 5.62], [10.14, 3.78, 5.46], [4.82, 3.26, 9.86], [8.91, 1.61, 1.06], [10.49, 9.68, 8.16], [5.37, 8.24, 5.81], [6.27, 6.38, 10.28], [3.19, 8.68, 7.4], [6.7, 3.37, 0.77]], "Si": [[3.81, 3.99, 8.81], [4.15, 3.36, 5.86], [9.74, 4.69, 6.81], [6.91, 3.4, 4.53], [1.54, 4.35, 1.32], [0.67, 10.04, 1.5], [4.32, 7.67, 6.88], [0.8, 3.38, 9.16], [4.8, 6.39, 2.78], [4.87, 6.7, 9.59], [10.39, 8.74, 9.54], [6.58, 10.24, 9.39], [10.42, 6.94, 5.08], [6.73, 9.09, 5.68], [2.78, 5.74, 5.08]]}}, "density": {"method": "The volume that VASP's r²SCAN+rVV10 gave after the learned potential's quench.", "known_error": "It was 4% from the measured density (root mean square) in 45 oxide glasses and dense films.", "g_per_cm3": 2.83}, "thermal_conductivity": {"method": "Calculated by the harmonic theory of Allen and Feldman, in r²SCAN+rVV10 without spin, by our plane-wave PAW DFT code. That relaxed the cell's atoms again at its volume, to 0.003 eV/Å, and found its force constants by perturbation theory, at 500 eV and Γ. They were interpolated to 4×4×4 wavevectors, with the long-ranged forces of the Born charges. A mode's diffusivity sums its couplings to the others by the heat flux, and we gave that sum's delta function a Gaussian's standard deviation of 1.6 meV, which is four spacings of the lower half of the modes. The modes have Bose–Einstein statistics, and the structure is frozen at every temperature. Anharmonicity, the long free paths of sound waves, any electrons' heat and a film's interfaces are left out.", "known_error": "It usually reads low, and it failed its check on films. For about 55 bulk oxide glasses at room temperature, it gave a median 0.8 of the measured value, and 0.65 to 1.1 for eight in ten. About a quarter of those were measured as diffusivities, which we multiplied by our own heat capacities. For 19 oxide and nitride films the median was 0.8 too, but that range was 0.5 to 1.6, and it predicted the changes between one laboratory's films no better than assuming none. In–Zn and In–Ga–Zn oxides read 0.45 to 0.75, and no oxide of Hf or Zr could be checked. Other temperatures are nearly unchecked, and the cold values can be much lower still, as Si₃N₄'s was at 100 K.", "at_300_k_w_per_m_k": 1.12, "along_x_y_and_z_at_300_k_w_per_m_k": [1.1, 1.12, 1.14], "by_temperature_w_per_m_k": {"100 K": 0.46, "150 K": 0.701, "200 K": 0.884, "250 K": 1.02, "300 K": 1.12, "400 K": 1.26, "500 K": 1.34, "600 K": 1.39}}, "dielectric_response": {"method": "Perturbation theory in r²SCAN+rVV10 by our DFT code, on a shifted 2×2×2 mesh, with the ions' part from the harmonic modes at Γ. One soft mode can dominate that part in a cell.", "known_error": "These weren't themselves checked against measurements. In 356 oxide cells both constants were a median 2% above those of a method in VASP, whose static constant erred by about 25% against measured oxides. That one was 1.6 to 1.8 times too high for five of nine films with much La or Zr, and only 0.4 to 0.6 of the four highest measured constants, those of Nb₂O₅, SrTa₂O₆, LaLuO₃ and a bismuth borate.", "electronic_dielectric_constant": 2.57, "static_dielectric_constant": 6.42, "mean_born_charges_e": {"Al": 2.73, "O": -1.73, "Si": 3.25}}, "run_times": ["r²SCAN+rVV10 relaxation, perturbation theory with a field and Allen–Feldman sums in our DFT code (100 atoms): 336 s on 16 vCPUs (AMD EPYC)."]}